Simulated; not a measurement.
{"formula": "PtCrTaO6", "space_group": "P4_2nm", "property": "Bader charges", "method": {"name": "r²SCAN+U (U = 1 eV on Cr), with Bader's analysis of the density", "program": "our DFT code", "known_error": "In our tests on over 100 crystals, our DFT code's and VASP's mean charges of an element differed by 0.01 e in the median, and by about 0.3 e at most, in perchlorates, where our DFT code's match a calculation with all the electrons."}, "notes": ["A Bader charge is not an oxidation state: in a salt it's usually smaller, and in an alloy it also counts how the atoms share the space.", "Our own script averages the atoms' charges, and gives any maximum of the density on a bond between two like atoms of a non-metal or metalloid to those atoms.", "The values leave out spin–orbit coupling.", "The remaining notes are on the crystal's structure and ground state.", "In our tests on oxides, the gap in r²SCAN with a U missed measured ones by 0.5 eV on average, and was about as often too wide as too narrow.", "r²SCAN+U can choose the wrong magnetic order, or give one to a crystal that really has none."], "values": {"mean_charges_e": {"Pt": 1.72, "Cr": 1.93, "Ta": 3.05, "O": -1.12}, "mean_basin_volumes_Å3": {"Pt": 12.3, "Cr": 7.7, "Ta": 9.0, "O": 11.5}}, "structure": {"cell": {"a": 4.621, "c": 9.185}, "sites": [["Pt", "2a", 0, 0, 0], ["Cr", "2a", 0, 0, 0.3341], ["Ta", "2a", 0, 0, 0.6657], ["O", "4c", 0.1934, 0.1934, 0.1695], ["O", "4c", 0.1951, 0.1951, 0.5031], ["O", "4c", 0.1972, 0.1972, 0.8292]], "relaxed_in": "r²SCAN+U (U = 1 eV on Cr)", "starting_structure": "a calculated one from the Alexandria database"}, "ground_state": {"method": "r²SCAN+U", "program": "our DFT code", "energy_above_hull_meV_per_atom": 13, "magnetic_order": "antiferromagnetic"}, "run_times": {"this_property": ["Our DFT code, r²SCAN+U single point with Bader charges (36 atoms, 96 k-points, spin-polarised): 1.7 min on 16 vCPUs (AMD EPYC)."]}}